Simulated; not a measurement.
{"formula": "Sn3AsP2", "space_group": "I4/mmm", "property": "plasma frequency and Fermi velocity", "method": {"name": "r²SCAN", "program": "The DFT code and BoltzTraP2 26.3.1", "known_error": "In our tests on 28 metals, its plasma frequencies missed the measured ones by 13% in the median and were mostly too high, most of all in the magnets Fe and FeSn, at 1.7 and 2.6 times the measured."}, "notes": ["BoltzTraP2 interpolated the bands from 918 irreducible k-points. The sums over the Fermi surface are at 300 K, without spin–orbit coupling. The plasma frequency is Drude's, unscreened. All electrons are taken to have one mean free path λ, which isn't calculated. Correlations that make electrons heavier are left out."], "structure": {"cell": {"a": 3.97, "c": 16.899}, "sites": [["Sn", "2a", 0, 0, 0], ["Sn", "4e", 0, 0, 0.3296], ["As", "2b", 0, 0, 0.5], ["P", "4e", 0, 0, 0.167]], "relaxed_in": "r²SCAN", "starting_structure": "a calculated one from the Alexandria database"}, "values": {"plasma_frequency_eV": 8.67, "rms_fermi_velocity_1e5_m_per_s": 14.4, "resistivity_times_mean_free_path_1e-16_ohm_m2": 9.5, "lowest_plasma_frequency_eV": 8.42, "highest_plasma_frequency_eV": 8.79, "resistivity_times_mean_free_path_along_best_axis_1e-16_ohm_m2": 9.24, "resistivity_times_mean_free_path_along_worst_axis_1e-16_ohm_m2": 10.1}, "ground_state": {"method": "r²SCAN", "program": "dft", "energy_above_hull_meV_per_atom": 55, "magnetic_order": "none"}, "notes_on_the_results": {"notes": ["The plasma frequency is 8.79 eV in the ab plane and 8.42 along c, with a root mean square of 8.67. On their own k-mesh, these sums have 0.31 states per eV and atom at the Fermi level.", "The resistivity times λ is 9.24 × 10⁻¹⁶ Ω m² in the ab plane and 10.1 along c, with a harmonic mean of 9.50."]}, "run_times": {"this_property": ["r²SCAN single point with band energies, 2 runs (6 atoms, 400 k-points): 7 s (bands at 65 k-points) and 16 s (bands at 157 k-points) on 4 vCPUs (AMD EPYC).", "r²SCAN single point with band energies, 5 runs (6 atoms, 400 k-points): from 7 s to 16 s (both of those: bands at 320 k-points) on 16 vCPUs (AMD EPYC), summing to 53 s.", "BoltzTraP2, band interpolation and Boltzmann transport, 4 runs (6 atoms, 3 bands): from 8 s (65 irreducible k-points) to 15 s (918 irreducible k-points) on 4 vCPUs (AMD EPYC), summing to 44 s.", "Together these used 19 vCPU-minutes."]}}